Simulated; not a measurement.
{"formula": "TmCd", "space_group": "Pm-3m", "property": "the elastic constants, and the bulk, shear and Young's moduli", "method": {"name": "small strains, starting from the crystal as relaxed in RPBE", "program": "our DFT code", "run_in": "RPBE", "as_run": ["Our DFT code strained the relaxed crystal, in RPBE."], "in_general": "The cell is strained slightly along each independent direction, its atoms are relaxed, and the elastic constants are read from the stresses, in the ground state's own method and magnetic order. The moduli are Hill's means for a dense polycrystal at 0 K. They say how a perfect crystal gives at first, and nothing of when it yields or breaks. Our DFT code, VASP or ABINIT gives the forces and stresses, and our own scripts fit the constants to them. Outside our DFT code they also relax the atoms, and they correct VASP's stress for its cutoff.", "caveats": ["Our PAW files hold the 4f electrons of Tm in the core, as those of a trivalent ion, so its 4f moments and levels are left out unless a method treats that shell by name."]}, "notes": ["Our DFT code strained the relaxed crystal, in RPBE."], "caution": "Some of these results are doubtful; see the notes after them.", "values": {"bulk_modulus_in_GPa": 55, "shear_modulus_in_GPa": 27, "Young's_modulus_in_GPa": 69}, "structure": {"cell": {"a": 3.744}, "sites": [["Tm", "1a", 0, 0, 0], ["Cd", "1b", 0.5, 0.5, 0.5]], "relaxed_in": "RPBE", "starting_structure": "a measured one from the Crystallography Open Database"}, "notes_on_the_results": {"notes": ["Elastic constants in GPa (atoms relaxed under strains of about 2%): C₁₁ = 72.5, C₁₂ = 45.7, C₄₄ = 42.5.", "A polycrystal, by Hill's mean: bulk modulus 54.6 GPa, shear modulus 26.8 GPa, Young's modulus 69.1 GPa, Poisson's ratio 0.29. The crystal is so anisotropic that the mean is only a rough guide, since Reuss's and Voigt's bounds put the shear modulus between 22.7 and 30.9 GPa."]}, "run_times": {"this_calculation": ["Our DFT code, RPBE relaxation in a fixed cell for the elastic constants, 2 runs (2 atoms, 22×22×22 k-mesh, 1 step): 5 s each on 16 vCPUs (AMD EPYC)."]}}